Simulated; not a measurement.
{"formula": "K2Na2W3MoO12", "space_group": "Amm2", "property": "magnetic ground state among collinear orders", "method": {"name": "r²SCAN+U (U = 3 eV on W and 2.7 eV on Mo)", "program": "dft", "known_error": "On oxides and halides with a U in our tests, it told rightly whether a magnet has a net moment or is an antiferromagnet in 158 of 184, missed measured ordered moments by 0.3 μB on average, and gave an order to 10 of 11 that really have none. Its competing phases and elements may have used any of our builds. Put on one zero, their energies agreed within 0.13 meV per atom in nine of ten, but about one magnetic run in fifty ended in another state."}, "notes": ["The moments are spins alone, and a site's is that within a sphere whose radius is about 0.4 of its atom's shortest bond. That holds only a third to three quarters of a 4d or 5d ion's spin.", "A label such as W2 counts that element's sites, in the structure's order.", "The values with spin–orbit coupling rest on a further run, with no atom moved and the spins started along c. All the others leave it out.", "The polarisation is averaged over about 0.1 eV.", "The magnetic orders were compared without spin–orbit coupling, which is strong on W, and can change which is lowest.", "With a U, an order of the d orbitals can distort a crystal far more than it really does."], "caution": "Some of these results are doubtful; see the notes after them.", "structure": {"cell": {"a": 7.872, "b": 7.859, "c": 15.708}, "sites": [["K", "8f", 0.2522, 0.2496, 0], ["Na", "8f", 0.2602, 0.2498, 0.2522], ["W", "2a", 0, 0, 0.1267], ["W", "2a", 0, 0, 0.3735], ["W", "2a", 0, 0, 0.6257], ["W", "2a", 0, 0, 0.8727], ["W", "2b", 0.5, 0, 0.1273], ["W", "2b", 0.5, 0, 0.6273], ["Mo", "2b", 0.5, 0, 0.3747], ["Mo", "2b", 0.5, 0, 0.8754], ["O", "2a", 0, 0, 0.0025], ["O", "2a", 0, 0, 0.2466], ["O", "2a", 0, 0, 0.5039], ["O", "2a", 0, 0, 0.7495], ["O", "2b", 0.5, 0, 0.0073], ["O", "2b", 0.5, 0, 0.2465], ["O", "2b", 0.5, 0, 0.5081], ["O", "2b", 0.5, 0, 0.7459], ["O", "4c", 0.2377, 0, 0.3727], ["O", "4c", 0.2385, 0, 0.8733], ["O", "4c", 0.2439, 0, 0.6289], ["O", "4c", 0.2522, 0, 0.128], ["O", "4d", 0, 0.2454, 0.8728], ["O", "4d", 0, 0.2462, 0.6273], ["O", "4e", 0.5, 0.2461, 0.1291], ["O", "4e", 0.5, 0.2497, 0.8728]], "relaxed_in": "r²SCAN+U (U = 3 eV on W and 2.7 eV on Mo)", "starting_structure": "a calculated one from the Materials Project"}, "values": {"magnetic_order": "ferrimagnetic", "kind_of_order_is_decided_in_this_method": false, "net_moment_μB_per_formula_unit": 2.57, "magnetisation_T": 0.12, "site_moments_μB": {"W2": 0.36, "W4": 0.05, "W1": 0.33, "W5": 0.07, "W6": -0.27, "Mo1": 1.19, "Mo2": 1.17, "O16": -0.08, "O9": -0.03}, "spin_polarisation_at_fermi_level_percent": 1, "with_spin_orbit": {"sizes_of_spin_moments_μB": {"W": {"from": 0.0, "to": 0.33}, "Mo": 1.14}, "net_spin_moment_μB_per_formula_unit": 2.31}, "without_it_on_the_same_k_points": {"sizes_of_spin_moments_μB": {"W": {"from": 0.01, "to": 0.34}, "Mo": 1.15}, "net_spin_moment_μB_per_formula_unit": 2.37}, "list_of_orders_from_another_structure_or_filling": [{"order": "spins opposed in none of the Mo–Mo pairs at 3.92 Å, all at 7.85 Å and all at 7.87 Å", "energy_meV_per_magnetic_atom": -27}, {"order": "spins opposed in none of the Mo–Mo pairs at 3.92 Å, all at 7.85 Å and none at 7.87 Å", "energy_meV_per_magnetic_atom": -1.0}, {"order": "parallel spins", "energy_meV_per_magnetic_atom": 0}, {"order": "spins opposed in none of the Mo–Mo pairs at 3.92 Å, none at 7.85 Å and all at 7.87 Å (0.2 μB on only 1/3 of the W)", "energy_meV_per_magnetic_atom": 11.1}, {"order": "spins opposed in all of the Mo–Mo pairs at 3.92 Å, all at 7.85 Å and none at 7.87 Å (0.1 μB on W)", "energy_meV_per_magnetic_atom": 69}]}, "ground_state": {"method": "r²SCAN+U", "program": "dft", "energy_above_hull_meV_per_atom": 31}, "notes_on_the_results": {"notes": ["By their coarse meshes of k-points, the list's energies can be several meV off.", "The crystal's structure is within 0.1 Å of space group Pmm2.", "The crystal's relaxation began in space group Pmm2 with 20 atoms in the primitive cell, and didn't keep that symmetry.", "The magnetic order is undecided, since an order that lay near or below parallel spins in rougher runs has no final run on this structure. The values are for the lowest that has one. The pairs that O bridges at over 140° are W–O–W at 3.88 Å (180°), all parallel; Mo–O–W at 3.90 to 3.97 Å (179 to 180°), half opposed; and Mo–O–Mo at 3.93 Å (178°), all parallel.", "This is the lowest state found from nine collinear starts. The list's distances and energies, per Mo, are from rougher runs with fewer k-points, on the structure to which parallel spins first relaxed. With the two compared states relaxed and with the full k-points, the best other state whose large spins aren't parallel (spins opposed in all of the pairs at 3.92 Å, none at 7.85 Å and all at 7.87 Å) lies 37 meV per Mo higher. The list leaves out further states, from +81 up.", "Parallel spins gain 85 meV per Mo by a distortion that changes the crystal's symmetry, to which an opposed order led.", "Another order, which lay 27 meV per Mo below parallel spins in the rougher runs, has no final run on this state's structure. So their lead may be smaller.", "The list is from before parallel spins gained 85 meV per Mo, so its differences hold much of that gain, and aren't couplings of the spins.", "The electrons with a U may settle in several states, and this is the lowest that a search found in this cell. The orbitals with a U have less symmetry than the starting structure, and the atoms were free to follow.", "The crystal comes out as a metal with its U, which suits insulators: a U favours moments, and an order of charges or orbitals that would open a gap can be missed."]}}